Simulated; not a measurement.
{"molecule": "Zn(Me-amd)2", "what": "The cross section and rate for the ionisation of bis(N,N'-dimethylacetamidinato)zinc by electrons, with its polarisability, in the gas", "formula": "C8H18N4Zn", "ligands": {"Me-amd": "N,N'-dimethylacetamidinato"}, "about": "Each species is calculated as one molecule in vacuum, in its lowest form found. Molecules are chosen to fill series, and some have never been made.", "series": ["The ions of M(Me-amd)2, in the gas", "The ions of Zn(Me-amd)X, in the gas", "The ions of ZnX2, in the gas", "The ions of ZnMe₂₋ₙ(Me-amd)ₙ, in the gas", "The ions of ZnCl₂₋ₙ(Me-amd)ₙ, in the gas", "The ions of Zn(OH)₂₋ₙ(Me-amd)ₙ, in the gas"], "method": {"structure": "The lowest form found of the neutral, a singlet, from starts that the learned potential OrbMol-v2 proposed. It was relaxed in ωB97X-D3(BJ), in PySCF.", "cross_section": "The binary-encounter-Bethe (BEB) model of Kim and Rudd (Phys. Rev. A 50, 3954), a formula with no fitted constant, on the binding and kinetic energies of Hartree–Fock orbitals from PySCF 2.15.1. Those are in def2-TZVP. The level with the largest share (100%) of the orbital that ωB97X-D3(BJ)'s ion lacks is moved to ωB97M-V's vertical ionisation energy, as is any that lies above that, and the others keep Hartree–Fock's energies, which are often too deep. The rates depend strongly on those levels, so they're rougher than the peak. It's the total over all the ions that a collision gives, but leaves out excitation followed by autoionisation. Orbitals of like energies are listed together. Atoms beyond Ne have that basis uncontracted, and SBKJC core potentials, after Huo and Kim (Chem. Phys. Lett. 319, 576). Ionisation from those cores is left out.", "on_G₀W₀'s_levels": "The same sum, on ωB97X-D3(BJ)'s orbitals in that basis, with their binding energies from PySCF's G₀W₀ (density-fitted, by analytic continuation), and with no level moved. Each estimates a band of the photoelectron spectrum, without spin–orbit coupling, though beyond about 20 eV a real band often breaks up into satellites. Levels that DFT puts deeper than 40 eV only keep DFT's energies, and are marked so. A level's make-up is Löwdin's, in the free atoms' orbitals.", "dipole_and_polarisability": "ωB97M-V without its VV10 term, in PySCF, with all electrons in x2c-TZVPPall and diffuse functions. The polarisability is the electronic part alone, from the dipole in small static fields."}, "checks_against_measurements": ["On 13 measured peak cross sections of main-group molecules (etchants, CO2 and halides of Si, Ga, Ge and Sn), BEB on Hartree–Fock's levels is off by a mean of 1.54 Å² (20.6%), and it misses the limits that were set beforehand (20% in values, 50% in their differences, and 85% of those with the right sign). Its mean signed error is -9.8%, and its largest is 3.71 Å². Its differences between related molecules are 38% off, and 10 of the 11 that are clearly not zero have the right sign. On those 13, BEB on G₀W₀'s levels is off by 22.7%, and misses the limits too. On 7 more (alcohols, oxides of nitrogen and C2H2), which are too few to judge, the two are off by 12.5% and 20.6%, or 16.1% and 19.5% with a rough value for SiMe4.", "The rates, and the cross sections away from the peak, aren't checked.", "On 240 measured photoelectron bands up to 20 eV, of 50 small closed-shell molecules with no metal (matched in order), G₀W₀ is off by a mean of 0.24 eV (1.6%) and at most 1.0 eV, which passes the limit of 3% that was set beforehand. On 58 measured first bands of closed shells, many with heavy atoms, G₀W₀ is off by a mean of 0.15 eV (1.3%) and at most 0.5 eV, which passes the limit of 3% that was set beforehand. Radicals' aren't checked.", "On 16 measured polarisabilities (of hydrides, halides, three metallocenes and OsO4), ωB97M-V is off by a mean of 0.31 Å³ (3.6%), which passes the limit of 6% that was set beforehand, as do its trends. It had no case like this one, so this counts as unchecked."], "vertical_ionisation_energy_eV": {"ωB97M-V": 7.16, "PBE0-D3(BJ)": 6.82, "r²SCAN-D4": 6.56, "B2GP-PLYP-D3(BJ)": 7.24}, "Hartree–Fock_orbitals_[binding_eV,kinetic_eV,electrons]": [[8.2, 45.3, 4, "moved to the ionisation energy"], [10.6, 48.7, 2], [11.0, 60.8, 4], [12.0, 38.8, 2], [12.2, 34.3, 4], [14.2, 38.6, 4], [14.7, 32.9, 4], [15.0, 28.4, 8], [15.4, 26.8, 4], [16.6, 29.0, 4], [17.1, 70.5, 2], [17.3, 38.2, 6], [18.7, 70.8, 2], [19.0, 50.2, 2], [20.0, 260.9, 4], [20.2, 281.8, 6], [23.6, 45.4, 4], [25.7, 38.8, 4], [26.9, 38.4, 4], [30.8, 50.2, 4], [33.9, 48.9, 4], [104.5, 151.0, 6], [156.7, 79.0, 2], [306.2, 436.0, 16], [422.0, 601.9, 8]], "BEB_cross_section_Å²": {"8 eV": 0.381, "10 eV": 1.31, "12 eV": 2.38, "15 eV": 4.81, "20 eV": 10.9, "30 eV": 20.5, "50 eV": 29.0, "70 eV": 31.2, "100 eV": 30.8, "200 eV": 25.1, "500 eV": 15.2, "1000 eV": 9.38}, "its_peak": {"eV": 78, "Å²": 31.3}, "BEB_rate_coefficient_for_Maxwellian_electrons_m³_per_s": {"kT = 2 eV": {"value": 1.6e-15, "with_the_methods'_highest_and_lowest_ionisation_energies": [1.5e-15, 2.2e-15]}, "kT = 3 eV": {"value": 8.5e-15, "with_the_methods'_highest_and_lowest_ionisation_energies": [8.3e-15, 1.1e-14]}, "kT = 5 eV": {"value": 4.5e-14, "with_the_methods'_highest_and_lowest_ionisation_energies": [4.4e-14, 5.1e-14]}, "kT = 10 eV": {"value": 2.1e-13, "with_the_methods'_highest_and_lowest_ionisation_energies": [2.1e-13, 2.3e-13]}}, "on_G₀W₀'s_levels": {"G₀W₀_levels_[binding_eV,kinetic_eV,electrons,make-up]": [[7.5, 48.4, 4, "86% N 2p"], [9.5, 53.7, 2, "62% N 2p, 20% C 2p"], [9.7, 79.8, 4, "58% N 2p"], [11.0, 38.8, 2, "40% N 2p, 27% C 2p"], [11.2, 36.0, 4, "40% C 2p, 38% N 2p"], [13.2, 44.3, 4, "53% C 2p, 25% H 1s"], [13.7, 34.3, 4, "53% C 2p, 31% H 1s"], [14.1, 29.4, 6, "59% C 2p, 33% H 1s"], [14.1, 34.3, 2, "58% C 2p, 31% H 1s"], [14.4, 27.5, 2, "55% C 2p, 31% H 1s"], [14.4, 38.3, 2, "53% C 2p, 31% H 1s"], [14.4, 246.4, 2, "76% Zn 3d"], [15.1, 158.1, 4, "47% Zn 3d, 30% C 2p"], [15.1, 280.0, 4, "92% Zn 3d"], [15.5, 74.4, 4, "45% C 2p"], [15.8, 39.9, 2, "50% C 2p, 27% N 2p"], [16.2, 91.2, 6, "35% C 2p, 23% Zn 3d"], [16.9, 50.8, 2, "37% C 2p"], [17.0, 43.8, 2, "36% C 2p, 20% N 2p"], [20.9, 44.0, 4, "30% C 2s, 30% H 1s"], [22.6, 39.2, 4, "40% C 2s, 26% H 1s"], [23.4, 39.5, 4, "50% C 2s, 26% H 1s"], [26.1, 50.5, 4, "43% N 2s, 25% C 2p"], [28.6, 49.5, 4, "42% N 2s, 34% C 2s"], [88.8, 150.3, 6, "100% Zn 3p", "DFT's"], [136.1, 78.7, 2, "99% Zn 3s", "DFT's"], [280.1, 435.5, 16, "99% C 1s", "DFT's"], [391.1, 601.4, 8, "100% N 1s", "DFT's"]], "BEB_cross_section_Å²": {"8 eV": 0.213, "10 eV": 1.13, "12 eV": 2.63, "15 eV": 5.73, "20 eV": 12.8, "30 eV": 23.1, "50 eV": 32.1, "70 eV": 34.3, "100 eV": 33.9, "200 eV": 27.9, "500 eV": 17.0, "1000 eV": 10.5}, "its_peak": {"eV": 79, "Å²": 34.5}, "BEB_rate_coefficient_for_Maxwellian_electrons_m³_per_s": {"kT = 2 eV": 1.5e-15, "kT = 3 eV": 9.2e-15, "kT = 5 eV": 5e-14, "kT = 10 eV": 2.4e-13}, "agreement": "Its first level, at 7.44 eV, is 4% above ωB97M-V's vertical ionisation energy. Its peak is 10% above that on Hartree–Fock's levels, and its rate at kT = 3 eV is 8% above theirs."}, "in_ωB97M-V": {"dipole_moment_D": 0.0, "mean_polarisability_Å³": 23.5}, "atoms_in_ωB97X-D3(BJ)_Å": "Zn 0.000 0.000 0.000; C -1.616 2.269 1.845; N -0.543 1.443 1.345; C 0.694 1.484 1.822; C 1.154 2.385 2.938; N 1.516 0.638 1.210; C 2.907 0.520 1.573; H -1.422 3.351 1.723; H -2.533 2.040 1.282; H -1.840 2.086 2.914; H 1.962 3.041 2.580; H 0.343 3.009 3.333; H 1.568 1.781 3.760; H 3.469 1.465 1.440; H 3.385 -0.234 0.931; H 3.053 0.194 2.621; C -1.231 -3.106 -0.066; N -0.755 -1.825 -0.533; C -0.706 -1.487 -1.814; C -1.131 -2.377 -2.954; N -0.237 -0.260 -2.011; C -0.100 0.309 -3.330; H -0.628 -3.955 -0.441; H -2.287 -3.298 -0.334; H -1.170 -3.128 1.032; H -1.490 -3.354 -2.609; H -1.931 -1.889 -3.531; H -0.285 -2.533 -3.641; H 0.303 1.328 -3.243; H -1.065 0.385 -3.868; H 0.594 -0.262 -3.976", "run_times": ["ωB97X-D3(BJ) relaxations of a neutral species, with its vibrations, and its single points in four functionals and with spin–orbit coupling, and its ions at that structure, its Hartree–Fock orbitals and its dipole in small fields, in PySCF (31 atoms): 2,715 s on 16 vCPUs (AMD EPYC).", "ωB97X-D3(BJ) single points of a neutral and its cation, with the neutral's Hartree–Fock orbitals and G0W0 levels, in PySCF (31 atoms): 817 s on 16 vCPUs (AMD EPYC)."]}